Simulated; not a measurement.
{"material": "Cu₁₀Sn₃ with Bi on 2 of 6 Sn sites", "family": "alloyed compounds of solder joints and wire bonds", "design": {"compound": "Cu10Sn3", "pad_additive": "none", "pad_percent": 10, "solder_additive": "Bi", "solder_percent": 30}, "formula": "Cu10Sn2Bi", "started_from": "a measured structure of the plain compound (Brandon et al., Acta Crystallographica B 31, 774, 1975; Crystallography Open Database 2106488)", "space_group_of_that_start": "P6_3", "method": "r²SCAN, at 0 K, with the cell and atoms relaxed and without spin–orbit coupling", "check_against_measurements": {"summary": "For plain compounds the change of volume passed its check against diffraction, where differences between two missed by 1.6 percentage points (root mean square, 106 crystals), or 2.1 for those of Fe and Co (19). So did an additive's effect on it in alloys without Fe or Co, missing by 0.8 in 10 series. The heat was compared with calorimetry on 52 crystals, and on 11 additions, whose effects it missed by 3.7 kJ for each mole of atoms, against a bar of 2.5, and the energy above rivals is unchecked.", "properties": {"change of volume": {"bar": "missed, with an error in an additive's effect of 1.01 percentage points in alloys with Fe or Co, the only ones that missed, against a bar of 1 and 1.7 for predicting no change", "least_change_taken_as_resolved": "2.2 percentage points"}, "heat of reaction": {"bar": "missed, with an error in a change of 11 kJ for each mole of atoms, against a bar of 8 and 27 for predicting no change", "least_change_taken_as_resolved": "11.1 kJ/mol of atoms"}}}, "warnings": "The compound is in the lowest of the ordered structures that were tried, which isn't always the one that is known, and it may form only when hot or under pressure. Most measured compounds of Cu, Ni, Fe and Co give out more heat than is calculated, so a positive heat needn't mean that one doesn't form. The rivals are the elements and a list of binary compounds, calculated in the same way, with no solid solutions or ternary compounds. Phonons aren't tested.", "volume_change_on_forming_from_the_solid_elements_percent": -9.36, "heat_of_formation_kJ_per_mole_of_atoms": 8.3, "energy_above_its_rivals_kJ_per_mole_of_atoms": 9.84, "rivals_lowest_mixture_by_shares_of_the_atoms": {"Cu": 0.615, "Bi": 0.077, "CuSn": 0.308}, "largest_move_of_an_atom_on_relaxing_angstrom": 0.39, "largest_strain_of_the_cells_shape_percent": 1.7, "passes_the_test_of_stability": false, "test_of_stability": "On relaxing, no atom moves by over 0.6 Å and the cell's shape strains by at most 12%. The crystal also lies at most 5 kJ for each mole of atoms above its rivals, or, if the compound without additives already lies above its own rivals, at most 5 kJ more than that.", "volume_cubic_angstrom_per_atom": 14.39, "density_g_per_cm3": 9.603, "structure_before_relaxing": {"cell_angstrom": [[7.3879, 0.0, 0.0], [-3.6939, 6.3981, 0.0], [0.0, 0.0, 7.9261]], "symbols": ["Cu", "Cu", "Cu", "Cu", "Cu", "Cu", "Cu", "Cu", "Cu", "Cu", "Cu", "Cu", "Cu", "Cu", "Cu", "Cu", "Cu", "Cu", "Cu", "Cu", "Bi", "Sn", "Bi", "Sn", "Sn", "Sn"], "fractional_positions": [[0.0, 0.0, 0.0], [0.0, 0.0, 0.5], [0.33333, 0.66667, 0.0677], [0.66667, 0.33333, 0.5677], [0.33333, 0.66667, 0.404], [0.66667, 0.33333, 0.904], [0.33333, 0.66667, 0.7327], [0.66667, 0.33333, 0.2327], [0.0179, 0.3528, 0.5622], [0.6651, 0.0179, 0.0622], [0.6472, 0.6651, 0.5622], [0.9821, 0.6472, 0.0622], [0.3349, 0.9821, 0.5622], [0.3528, 0.3349, 0.0622], [0.035, 0.3574, 0.8946], [0.6776, 0.035, 0.3946], [0.6426, 0.6776, 0.8946], [0.965, 0.6426, 0.3946], [0.3224, 0.965, 0.8946], [0.3574, 0.3224, 0.3946], [0.02, 0.32, 0.2277], [0.7, 0.02, 0.7277], [0.68, 0.7, 0.2277], [0.98, 0.68, 0.7277], [0.3, 0.98, 0.2277], [0.32, 0.3, 0.7277]]}, "structure_after_relaxing": {"cell_angstrom": [[7.3765, -0.0055, -0.0017], [-3.693, 6.3002, 0.0016], [-0.0018, 0.0008, 8.0543]], "symbols": ["Cu", "Cu", "Cu", "Cu", "Cu", "Cu", "Cu", "Cu", "Cu", "Cu", "Cu", "Cu", "Cu", "Cu", "Cu", "Cu", "Cu", "Cu", "Cu", "Cu", "Bi", "Sn", "Bi", "Sn", "Sn", "Sn"], "fractional_positions": [[-0.00234, 8e-05, -0.04792], [-0.00239, 0.00016, 0.51072], [0.33204, 0.66388, 0.04404], [0.6726, 0.34098, 0.56048], [0.33197, 0.66382, 0.41876], [0.67263, 0.34091, 0.90223], [0.32994, 0.67238, 0.73141], [0.66839, 0.3292, 0.23133], [0.02554, 0.36088, 0.57233], [0.66135, 0.03256, 0.05404], [0.63581, 0.66759, 0.5722], [0.97919, 0.64529, 0.05963], [0.32818, 0.97528, 0.56454], [0.36571, 0.31598, 0.05802], [0.02574, 0.36084, 0.89051], [0.66132, 0.03257, 0.40887], [0.63588, 0.66749, 0.89071], [0.97928, 0.64539, 0.40312], [0.32826, 0.97532, 0.89808], [0.36583, 0.31598, 0.40444], [0.02903, 0.30529, 0.2314], [0.70198, 0.02535, 0.73149], [0.68262, 0.70903, 0.23147], [0.97597, 0.68695, 0.73138], [0.29654, 0.96719, 0.2313], [0.31892, 0.29961, 0.73123]]}, "additives_sites": "One ordered arrangement, the lowest that the learned potential PET-MAD found on relaxing candidates. It also gave the starting volume.", "unused_percentage": "Where the design's additive is \"none\", nothing is added, and the percentage beside it has no effect.", "run_times": ["search of arrangements with the learned potential PET-MAD (26 atoms): 39 s on 16 vCPUs (Intel Xeon).", "r²SCAN relaxation of the cell (26 atoms): 862 s on 16 vCPUs (AMD EPYC).", "r²SCAN relaxation of the cell (26 atoms): 641 s on 60 vCPUs (AMD EPYC).", "r²SCAN bands in the DFT code (26 atoms): 137 s on 60 vCPUs (AMD EPYC)."]}